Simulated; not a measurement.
{"formula": "Rb2NpI4Cl2", "space_group": "C2/m", "property": "orbital make-up of the electronic states", "method": {"name": "r²SCAN+U (U = 1 eV on Np), with Löwdin's projections of the states", "program": "dft", "known_error": "We haven't tested it with a U on an f shell, and without a U another choice of orbitals often changes a share by 10 to 60% of itself, and typically moves a centre by 0.1 eV, or by 0.3 for an early metal's d and 0.7 for a metal's p."}, "notes": ["The DFT code projects the states on free atoms' orbitals, made orthogonal by Löwdin's method, and our own script averages over energy, so counts and shares are approximate.", "A shell's centre is the mean energy of the middle 80% of its filled states, over all its element's atoms, and its marks are the means around their 10% and 90% points. Its count includes its share of the bonds, so a formally empty shell has one too.", "Energies are from the valence-band top, and states are counted down to −12 eV, or −17 for Rb 4p, Np 6d, I 5p and Cl 3p. A shell may have gaps between its marks, so its centre is a mean and needn't be a level. Weight in a distant band can pull a mark far out, and the centre too.", "The U lowers the filled states of the shell that it acts on and raises the empty ones, so these figures depend on its size.", "In reality the 5f states of Np are much changed by spin–orbit coupling and by correlation, which are left out, so their figures are only a rough guide.", "The shares of the highest filled and the lowest empty state are means over any states that are degenerate with them. Those within 0.3 eV can differ, since a flatter band nearby can outweigh that state.", "The rest of the states lies in shells that aren't named, such as most elements' outer s, or in no orbital, as between the atoms. Most metals' empty p shells aren't projected on, so their neighbours' counts and shares take in part of that weight.", "The d shell of Np is wide enough to take in part of the neighbours' states, so its weight in the filled states can be too high.", "These states are calculated without spin–orbit coupling, which would split I 5p and Rb 4p.", "The remaining notes are on the crystal's structure and ground state.", "The ground state's moments on neptunium are the spins alone, without the orbital moments that spin–orbit coupling brings. The real moments on neptunium, and their order, may be quite different, or they may vanish.", "r²SCAN+U can choose the wrong magnetic order, or give one to a crystal that really has none."], "caution": "The crystal's structure or ground state is in some doubt; see the notes after the results.", "values": {"filled_shells": {"Rb 4p": {"electrons_per_atom": 6.0, "centre_eV": -10.13, "lower_mark_eV": -10.2, "upper_mark_eV": -10.1}, "Np 6d": {"electrons_per_atom": 2.3, "centre_eV": null, "lower_mark_eV": null, "upper_mark_eV": -1.3}, "Np 5f": {"electrons_per_atom": 3.9, "centre_eV": -1.41, "lower_mark_eV": -2.3, "upper_mark_eV": -0.6}, "I 5p": {"electrons_per_atom": 5.4, "centre_eV": -1.13, "lower_mark_eV": -2.3, "upper_mark_eV": -0.3}, "Cl 3p": {"electrons_per_atom": 5.4, "centre_eV": -2.4, "lower_mark_eV": -3.4, "upper_mark_eV": -1.1}}, "shares_within_0.3_eV_of_the_valence_band_top_percent": {"I 5p": 92, "Np 5f": 4, "Cl 3p": 2, "Np 6d": 1, "the rest": 1}, "shares_within_0.3_eV_of_the_conduction_band_bottom_percent": {"Np 5f": 82, "I 5p": 11, "Cl 3p": 5, "the rest": 2}, "shares_of_the_highest_filled_state_percent": {"I 5p": 92, "Np 5f": 7}, "shares_of_the_lowest_empty_state_percent": {"Np 5f": 85, "I 5p": 12, "Cl 3p": 2, "the rest": 2}}, "structure": {"cell": {"a": 13.315, "b": 8.427, "c": 6.672, "beta": 99.29}, "sites": [["Rb", "4i", 0.3391, 0, 0.709], ["Np", "2a", 0, 0, 0], ["I", "8j", 0.1034, 0.2565, 0.7917], ["Cl", "4i", 0.1514, 0, 0.2946]], "relaxed_in": "r²SCAN+U (U = 1 eV on Np)", "starting_structure": "a calculated one from the Alexandria database"}, "ground_state": {"method": "r²SCAN+U", "program": "dft", "energy_above_hull_meV_per_atom": 42, "magnetic_order": "antiferromagnetic"}, "notes_on_the_results": {"notes": ["Part of Np 6d lies far down, among the s bands, which pull its lower mark down to −12.6 eV, and can pull its centre too, which comes out at −3.58 eV, so neither is given as a value.", "The highest energy at which Rb 4p holds most of the states is −10.04 eV, and the next band begins 6.40 eV above that.", "The remaining notes are on the crystal's structure and ground state.", "The electrons with a U may settle in several states, and this is the lowest that a search found in this cell."]}, "run_times": {"this_property": ["r²SCAN+U single point with density of states (18 atoms, 36 k-points, 288-point k-mesh for the density of states, spin-polarised): 2.8 min on 16 vCPUs (Intel Xeon)."]}}